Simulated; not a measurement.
{"material": "amorphous Zn₇₁Hf₂₉ oxide", "family": "amorphous oxide semiconductors", "design": {"base": "Zn", "second": "Hf", "second_percent": 29, "third": null, "third_percent": 0, "fourth": null, "fourth_percent": 0}, "nominal_atomic_percent": {"Hf": 12.66, "O": 56.33, "Zn": 31.0}, "method": "The learned potential PET-MAD-S 1.6 cooled 6 melts of about 102 atoms (starting temperature 4100 to 4500 K) at 89 to 98 K/ps, with its pressure corrected to DFT's, to 45% of their starting temperature, and then to 300 K in a few ps. r²SCAN+rVV10 then relaxed each glass's atoms and volume at 0 K. Springs kept the hot anions from pairing. So fast a quench leaves more disorder than a real glass has, and the composition may really crystallise or unmix. VASP then calculated the cells in r²SCAN+rVV10 at one k-point, without spin. A cell counts as relaxed if no force is over 0.15 eV/Å. A learned potential proposes how the ions follow a strain or a field, and directions in which it slides are pinned. That can leave one cell's modulus a fifth too high. The moduli are Voigt's averages, an upper bound. Neighbours are counted within 1.32 times the cation's usual distance to its three nearest anions, and their means are over the cations. The mean bond length averages each kind of bond's median. The formation energy is from the elements' crystals and molecules, whose runs had their own cutoff and k-meshes, with no correction. The electrons' responses are plain r²SCAN's. ε∞ is from our DFT code, by perturbation theory on a 3×3×3 mesh, with the cells as VASP had relaxed them. The ions' part of κ is VASP's, with Born charges from a finite field at one k-point. The spectrum is VASP's, of independent electrons on a 3×3×3 mesh, with the empty bands raised by HSE06's shift. Tauc's line is fitted where α is 30,000 to 200,000 per cm, and no gap is given where it ends well below the cells' lowest transitions. The index is at 633 nm, from our DFT code's ε∞, with that spectrum's dispersion.", "check_against_measurements": {"summary": "Against measurements on dense films and bulk glasses of oxides and oxynitrides, this method's mean error, and its root-mean-square error in a change, were: density 1% low and 5% (45 cases); Young's modulus 18% low and 21% (29 cases); index 1% high and 3% (34 cases); dielectric constant κ 3% low and 37% (76 cases); Tauc gap 13% low and 23% (31 cases, and 1 with no value). Over amorphous materials of all sorts, they were 1% high and 2% for 50 bond lengths, and 1% high and 13% for 53 coordination numbers. No formation energy or thermal conductivity was compared. Those cases had ε∞ from VASP's finite field at one k-point, so the index and κ with our DFT code's ε∞ haven't been compared with measurements.", "properties": {"density": {"bar": "met", "least_change_taken_as_resolved": "12%"}, "Young's modulus": {"bar": "missed, with an error in a change of 21% (23% among films), against a bar of 11% and 64% for predicting no change", "least_change_taken_as_resolved": "26%"}, "refractive index": {"bar": "missed, with an error in a change of 4.1% among films, against a bar of 3.5% and 19% for predicting no change", "least_change_taken_as_resolved": "7%"}, "dielectric constant κ": {"bar": "missed, with an error in a change of 37% (45% among films), against a bar of 15% and 90% for predicting no change", "least_change_taken_as_resolved": "57%"}, "mean bond length": {"bar": "missed, with an error in a change of 2.7% among films, against a bar of 2% and 22% for predicting no change", "least_change_taken_as_resolved": "4%"}, "mean coordination number": {"bar": "missed, with an error in a change of 13% (15% among films), against a bar of 10% and 69% for predicting no change", "least_change_taken_as_resolved": "17%"}}}, "density_g_per_cm3": {"mean": 6.956, "standard_error": 0.037, "cells": 6}, "youngs_modulus_gpa": {"mean": 105.461, "standard_error": 2.58, "cells": 6}, "refractive_index": {"mean": 2.05, "standard_error": 0.007, "cells": 4}, "static_dielectric_constant": {"mean": 15.32, "standard_error": 0.142, "cells": 4}, "mean_coordination": {"mean": 4.709, "standard_error": 0.025, "cells": 6}, "mean_bond_length_angstrom": {"mean": 2.024, "standard_error": 0.002, "cells": 6}, "formation_energy_ev_per_atom": {"mean": -2.34, "standard_error": 0.004, "cells": 6}, "reuss_lower_bound_on_youngs_modulus_gpa": 100.114, "neighbours": {"Hf": {"O": {"number": 5.846, "median_distance_angstrom": 2.081}}, "O": {"Hf": {"number": 1.318, "median_distance_angstrom": 2.081}, "Zn": {"number": 2.329, "median_distance_angstrom": 1.991}}, "Zn": {"O": {"number": 4.242, "median_distance_angstrom": 1.991}}}, "notes_on_the_results": {"remarks": ["HSE06's highest filled and lowest empty levels at Γ, which may be a defect's, lie 3.48, 3.30, 3.39, 3.61 eV apart in the cells. It puts the six levels on each side of the gap 1.25 eV further apart, on average, than r²SCAN does.", "No Tauc gap is given, since the fitted line ends below the cells' lowest transitions.", "The cells' own indices are 2.030, 2.056, 2.056, 2.058, and those cells' mean density is 6.929 g/cm³."]}, "run_times": ["r²SCAN response to a field in our DFT code, 4 runs (101 to 103 atoms): 34 to 35 s each on one H100."]}